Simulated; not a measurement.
{"material": "amorphous SiO₂/largely crystalline HfO₂ with an oxide layer of 50% Ba and 50% Po", "family": "dipole layers between amorphous silica and largely crystalline hafnia", "design": {"dopant": "Ba", "codopant": "Po", "share": 50}, "added_cations_1e14_per_cm2": {"Ba": 3.63, "Po": 3.63}, "method": "Learned potentials made this structure. NEP89 quenched the two films, and PET-MAD relaxed them, and then, with every mass set to 25 u, melted the middle of the stack at 5000 K, held it at 3200 K for 4.5 ps, cooled it to 1400 K in 9 ps and then to 100 K, and relaxed it. r²SCAN at 500 eV (PAW, Γ point, dipole correction) then relaxed it for up to 12 steps, towards 0.12 eV/Å. Atoms tagged 0 stayed where the potentials put them, and those tagged 2 moved as one body. The undoped stacks' and crystalline oxides' values were calculated beforehand in the DFT code, with the same PAW files. A threshold shift is the vacuum step of a blank, which is the same stack with a layer of HfO₂, less this stack's.", "check_against_measurements": "This method missed its check: for six elements, differences between mean shifts were 0.32 V off, where 0.25 was allowed and predicting no change gives 0.44. That supports a large change's direction, and not its size. The other quantities are unchecked. No measured shift was compared for Ba. No measured shift was compared for Po.", "limits": "There is no silicon channel, gate metal or fixed charge, and the layer was put at the interface by hand. The potentials have no explicit long-range electrostatics. PET-MAD's energies favour large dipoles more than r²SCAN's do, so it probably exaggerates differences between layers. The slab's free faces can set its gap. The melt's height is fixed by an assumed volume for each oxide, which the added thickness mostly repeats.", "note": "This is one small glass. Its step scatters from glass to glass by 0.6 to 1.2 V, depending on the layer, so only the mean of many is a prediction. A state's shares are as the DFT code divides it among the atoms, and another division would give other shares.", "zero_of_the_shifts": "The blank only adds HfO₂ to HfO₂, which should shift nothing, yet its vacuum step lies 0.26 ± 0.05 V from that of the stack with no layer, for an unknown cause. So the zero of these shifts is unsure by about that much, and those from the blank were mostly more negative than the measured ones.", "threshold_shift_of_all_cells_V": {"mean": -1.152, "standard_error": 0.073, "cells": 127, "mean_from_the_stack_with_no_layer": -0.888}, "r2SCAN": {"vacuum_step_hafnia_less_silica_eV": -0.576, "slab_gap_eV": 2.657, "highest_filled_state_shares": {"O": 0.92, "Si": 0.03, "Hf": 0.0, "Ba": 0.04, "Po": 0.0}, "lowest_empty_state_shares": {"O": 0.47, "Si": 0.04, "Hf": 0.0, "Ba": 0.01, "Po": 0.47}, "threshold_shift_V": -0.431, "largest_force_left_eV_per_angstrom": 0.092, "dopants": {"Ba": {"effective_coordination_number": 4.82, "oxygen_bond_angstrom": 2.658, "share_of_its_oxygens_on_Si": 0.45, "share_of_its_oxygens_on_Hf": 0.45}, "Po": {"effective_coordination_number": 3.63, "oxygen_bond_angstrom": 2.064, "share_of_its_oxygens_on_Si": 0.36, "share_of_its_oxygens_on_Hf": 0.36}}, "Si_O_Si_bridges": 42, "oxygens_on_one_Si": 12, "O_O_bonds": 0}, "structure_from_the_learned_potentials": {"cell_angstrom": [10.5, 10.5, 30.0], "elements": "O Si O Si O O O O O O Si O Si O O O O Si O Si O O O Si O O Si O O O O Si Si Si O O Si O Si O O O O O O O Si Si Si O Si O Si Si O Si O O O O Si O Si Si O O O O O O Si O O Hf O O Hf Hf Hf Hf O Hf O O Hf O Hf Hf Hf Hf O Hf O O O Hf O O Hf Hf O O O O O O O O O O O Hf Hf O O O O O Hf O Hf Hf O Hf Hf O O O Hf O O O O O O O Hf O O O O O O O Ba O O O Po O Ba Po O O O O O Po Ba O O Ba O Po", "tags": "01110011101001001010010001100110000011100011000111010000011110111111101121121222211212222111122112211222212212121121222121121112222112111112121111111111111111111111", "positions_angstrom": [[3.092, 1.121, 7.725], [9.71, 9.519, 14.225], [5.609, 5.754, 9.568], [2.724, 10.095, 11.1], [2.183, 6.984, 5.934], [3.866, 6.94, 7.974], [1.728, 2.272, 9.697], [10.289, 7.703, 10.46], [2.503, 1.031, 11.853], [9.058, 6.115, 8.643], [0.059, 8.799, 11.603], [5.565, 9.463, 7.567], [1.804, 0.98, 8.69], [0.78, 8.053, 17.071], [3.583, 2.873, 5.911], [0.832, 9.074, 6.572], [3.547, 4.569, 13.791], [8.568, 6.41, 7.133], [2.129, 10.179, 9.596], [7.041, 9.083, 8.128], [3.903, 4.361, 8.208], [7.665, 10.252, 18.919], [1.005, 6.893, 8.245], [4.42, 4.039, 6.694], [9.868, 6.897, 6.243], [9.854, 3.696, 14.956], [5.875, 9.124, 11.071], [9.535, 0.22, 5.564], [8.294, 2.97, 8.194], [8.837, 0.192, 13.477], [1.687, 9.045, 11.799], [8.001, 0.454, 6.097], [0.483, 0.132, 6.299], [3.167, 1.306, 6.12], [6.786, 10.088, 5.359], [8.024, 4.979, 6.51], [0.607, 4.964, 12.002], [7.837, 5.522, 14.753], [9.4, 5.17, 14.424], [7.524, 7.674, 7.374], [7.779, 2.079, 5.918], [0.487, 0.898, 7.746], [6.745, 8.949, 9.709], [1.085, 5.173, 17.142], [7.997, 10.326, 7.626], [5.934, 3.531, 6.9], [3.774, 6.914, 6.33], [4.504, 3.792, 12.658], [2.217, 2.514, 11.223], [9.994, 8.384, 13.074], [7.532, 3.424, 6.842], [10.366, 9.925, 18.79], [3.947, 5.738, 9.081], [5.308, 9.598, 5.97], [4.627, 8.132, 5.618], [0.841, 7.464, 6.722], [4.285, 0.281, 5.552], [3.62, 3.33, 11.363], [6.903, 9.925, 12.022], [4.33, 9.717, 11.081], [8.369, 0.291, 11.899], [4.343, 5.45, 5.866], [10.45, 6.489, 9.425], [5.144, 6.196, 11.05], [0.302, 5.213, 10.388], [1.58, 6.02, 12.665], [1.113, 3.391, 12.047], [3.504, 6.159, 10.593], [8.891, 9.152, 15.587], [1.712, 0.873, 5.487], [0.927, 6.579, 16.327], [5.372, 2.724, 13.384], [3.641, 3.061, 22.634], [10.403, 10.161, 16.758], [10.472, 6.537, 19.084], [8.841, 8.308, 24.589], [1.128, 8.23, 19.313], [10.138, 3.056, 24.217], [2.227, 8.309, 23.116], [4.89, 3.057, 24.218], [6.362, 10.057, 22.827], [6.431, 1.299, 19.37], [2.402, 9.983, 19.082], [8.89, 6.556, 22.631], [8.951, 9.976, 20.469], [8.841, 1.31, 24.589], [10.138, 6.556, 24.217], [10.139, 10.056, 24.218], [7.475, 1.307, 23.113], [1.196, 4.86, 19.273], [2.446, 8.325, 21.022], [3.854, 3.069, 20.456], [2.379, 6.703, 15.535], [8.89, 10.056, 22.632], [3.592, 8.31, 24.592], [6.56, 4.708, 19.201], [5.141, 6.613, 14.827], [3.592, 4.813, 24.593], [2.226, 4.81, 23.117], [3.802, 6.698, 20.551], [4.987, 5.073, 20.358], [0.782, 4.807, 24.639], [3.592, 1.31, 24.591], [8.842, 4.808, 24.59], [1.113, 6.559, 22.828], [0.011, 3.056, 18.867], [8.892, 3.057, 22.63], [6.035, 8.306, 24.637], [5.636, 7.598, 11.64], [6.363, 3.056, 22.828], [2.497, 3.068, 18.965], [4.889, 10.056, 24.218], [1.253, 1.336, 19.254], [7.794, 8.303, 21.02], [6.034, 1.306, 24.64], [5.327, 9.476, 15.895], [1.112, 3.057, 22.83], [1.113, 10.059, 22.829], [7.476, 4.807, 23.113], [7.715, 1.343, 20.995], [2.225, 1.308, 23.117], [9.02, 6.588, 20.528], [4.887, 8.29, 20.126], [7.475, 8.307, 23.114], [3.883, 9.998, 20.465], [5.32, 3.0, 19.007], [4.909, 0.091, 18.515], [3.641, 10.058, 22.633], [4.889, 6.556, 24.217], [6.362, 6.556, 22.826], [3.641, 6.56, 22.633], [7.698, 4.672, 20.974], [0.593, 10.121, 14.825], [0.784, 8.307, 24.641], [7.837, 2.975, 18.922], [10.258, 6.328, 15.197], [9.186, 3.022, 20.556], [6.081, 5.422, 17.275], [10.249, 4.747, 20.752], [0.784, 1.306, 24.641], [2.498, 4.771, 20.957], [6.034, 4.806, 24.639], [7.75, 6.329, 19.008], [2.51, 1.366, 20.92], [7.985, 3.866, 10.339], [2.519, 6.608, 19.038], [10.25, 8.35, 20.753], [10.238, 1.234, 20.629], [6.008, 4.745, 15.387], [9.663, 5.091, 12.79], [2.008, 2.993, 15.602], [3.749, 10.276, 16.818], [1.325, 1.032, 17.175], [7.146, 3.025, 16.128], [4.066, 1.521, 15.95], [9.63, 10.057, 11.124], [5.473, 5.033, 12.108], [3.332, 6.678, 13.794], [6.529, 0.908, 14.67], [5.027, 1.206, 20.804], [8.043, 1.742, 11.465], [6.968, 8.166, 17.383], [9.096, 1.24, 16.631], [9.003, 3.202, 16.943]]}, "structure_after_r2SCAN": {"cell_angstrom": [10.5, 10.5, 30.0], "elements": "O Si O Si O O O O O O Si O Si O O O O Si O Si O O O Si O O Si O O O O Si Si Si O O Si O Si O O O O O O O Si Si Si O Si O Si Si O Si O O O O Si O Si Si O O O O O O Si O O Hf O O Hf Hf Hf Hf O Hf O O Hf O Hf Hf Hf Hf O Hf O O O Hf O O Hf Hf O O O O O O O O O O O Hf Hf O O O O O Hf O Hf Hf O Hf Hf O O O Hf O O O O O O O Hf O O O O O O O Ba O O O Po O Ba Po O O O O O Po Ba O O Ba O Po", "tags": "01110011101001001010010001100110000011100011000111010000011110111111101121121222211212222111122112211222212212121121222121121112222112111112121111111111111111111111", "positions_angstrom": [[3.092, 1.121, 7.725], [9.587, 9.235, 14.285], [5.564, 5.704, 9.668], [2.676, 10.04, 11.088], [2.183, 6.984, 5.934], [3.866, 6.94, 7.974], [1.73, 2.262, 9.691], [10.258, 7.732, 10.412], [2.463, 0.973, 11.847], [9.058, 6.115, 8.643], [0.02, 8.749, 11.627], [5.565, 9.463, 7.567], [1.804, 0.98, 8.69], [0.61, 7.675, 17.201], [3.583, 2.873, 5.911], [0.832, 9.074, 6.572], [3.417, 4.338, 13.921], [8.568, 6.41, 7.133], [2.096, 10.162, 9.582], [7.041, 9.083, 8.128], [3.903, 4.361, 8.208], [7.392, 9.842, 19.019], [1.005, 6.893, 8.245], [4.42, 4.039, 6.694], [9.868, 6.897, 6.243], [9.782, 3.38, 15.109], [5.83, 9.084, 11.056], [9.535, 0.22, 5.564], [8.294, 2.97, 8.194], [8.717, -0.038, 13.601], [1.645, 8.999, 11.801], [8.001, 0.454, 6.097], [0.483, 0.132, 6.299], [3.167, 1.306, 6.12], [6.786, 10.088, 5.359], [8.024, 4.979, 6.51], [0.555, 4.885, 12.062], [7.769, 5.162, 14.848], [9.341, 4.834, 14.525], [7.524, 7.674, 7.374], [7.779, 2.079, 5.918], [0.487, 0.898, 7.746], [6.719, 8.915, 9.703], [0.754, 4.808, 17.322], [7.997, 10.326, 7.626], [5.934, 3.531, 6.9], [3.774, 6.914, 6.33], [4.396, 3.704, 12.732], [2.17, 2.458, 11.236], [9.925, 8.212, 13.043], [7.532, 3.424, 6.842], [10.103, 9.536, 18.898], [3.947, 5.738, 9.081], [5.308, 9.598, 5.97], [4.627, 8.132, 5.618], [0.841, 7.464, 6.722], [4.285, 0.281, 5.552], [3.567, 3.276, 11.398], [6.838, 9.9, 12.014], [4.286, 9.682, 11.053], [8.339, 0.23, 12.02], [4.343, 5.45, 5.866], [10.443, 6.482, 9.435], [5.016, 6.173, 11.123], [0.235, 5.225, 10.451], [1.563, 5.9, 12.738], [1.042, 3.31, 12.02], [3.416, 6.164, 10.561], [8.744, 8.78, 15.602], [1.712, 0.873, 5.487], [0.761, 6.201, 16.485], [5.349, 2.648, 13.383], [3.338, 2.64, 22.751], [10.185, 9.742, 16.858], [10.178, 6.159, 19.235], [8.538, 7.886, 24.705], [0.855, 7.839, 19.454], [9.835, 2.635, 24.333], [1.924, 7.887, 23.232], [4.587, 2.635, 24.335], [6.059, 9.635, 22.943], [6.151, 0.886, 19.465], [2.139, 9.588, 19.183], [8.588, 6.134, 22.747], [8.661, 9.572, 20.587], [8.538, 0.888, 24.705], [9.835, 6.134, 24.333], [9.836, 9.634, 24.334], [7.172, 0.885, 23.23], [0.882, 4.467, 19.437], [2.165, 7.918, 21.134], [3.559, 2.657, 20.564], [2.294, 6.15, 15.823], [8.587, 9.634, 22.748], [3.289, 7.888, 24.708], [6.287, 4.29, 19.305], [5.044, 6.304, 15.036], [3.289, 4.392, 24.709], [1.923, 4.388, 23.234], [3.513, 6.273, 20.678], [4.686, 4.66, 20.432], [0.48, 4.385, 24.755], [3.289, 0.888, 24.708], [8.539, 4.387, 24.706], [0.81, 6.137, 22.944], [-0.285, 2.667, 18.98], [8.589, 2.636, 22.747], [5.732, 7.884, 24.753], [5.567, 7.576, 11.659], [6.06, 2.635, 22.944], [2.219, 2.674, 19.052], [4.586, 9.634, 24.334], [0.953, 0.925, 19.376], [7.493, 7.903, 21.125], [5.731, 0.885, 24.756], [4.909, 9.087, 15.825], [0.81, 2.636, 22.946], [0.81, 9.637, 22.945], [7.173, 4.385, 23.23], [7.412, 0.942, 21.092], [1.922, 0.887, 23.234], [8.708, 6.207, 20.648], [4.59, 7.863, 20.198], [7.172, 7.886, 23.23], [3.596, 9.569, 20.581], [5.032, 2.58, 19.122], [4.684, -0.368, 18.542], [3.338, 9.636, 22.75], [4.586, 6.134, 24.333], [6.059, 6.135, 22.943], [3.339, 6.138, 22.749], [7.392, 4.235, 21.071], [0.468, 9.768, 14.95], [0.481, 7.886, 24.757], [7.565, 2.573, 18.971], [10.2, 6.02, 15.253], [8.878, 2.617, 20.668], [5.908, 4.915, 17.344], [9.942, 4.341, 20.887], [0.481, 0.885, 24.757], [2.208, 4.35, 21.076], [5.731, 4.384, 24.755], [7.431, 5.95, 19.134], [2.214, 0.965, 21.021], [7.983, 3.773, 10.389], [2.223, 6.192, 19.171], [9.962, 7.971, 20.88], [9.939, 0.832, 20.742], [5.946, 4.384, 15.42], [9.626, 4.87, 12.89], [1.938, 2.818, 15.988], [3.481, 10.0, 16.864], [1.045, 0.689, 17.288], [6.991, 2.601, 16.088], [3.935, 1.251, 16.077], [9.601, 10.037, 11.219], [5.249, 5.064, 12.258], [3.234, 6.43, 14.1], [6.237, 0.547, 14.652], [4.73, 0.766, 20.882], [8.066, 1.713, 11.654], [6.45, 7.808, 17.603], [8.838, 0.787, 16.728], [8.786, 2.733, 17.017]]}, "run_times": ["melt and quench of 2 cells with the learned potential PET-MAD, 64 runs (164 atoms): 2,503 to 6,316 s each on 4 vCPUs (AMD EPYC, Intel Xeon).", "r²SCAN relaxation, 127 runs (164 atoms): 469 to 2,619 s each on 16 vCPUs (AMD EPYC, Intel Xeon).", "HSE06 single point, 4 runs (164 atoms): 750 to 1,124 s each on 16 vCPUs (AMD EPYC, Intel Xeon)."]}